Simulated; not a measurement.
{"formula": "Pt5HgP", "space_group": "P4/mmm", "property": "electric field gradients and quadrupole couplings", "method": {"name": "r²SCAN", "program": "dft", "known_error": "These runs use's own PAW data, which differ from the ground state's."}, "notes": ["The gradients are for atoms at rest. Vzz is the tensor's principal value of largest size. A coupling is the size of eQVzz/h, for the isotope's tabulated quadrupole moment Q (Stone, IAEA, INDC(NDS)-0833, 2021). A site's number counts its element's sites in the structure's order.", "Spin–orbit coupling is left out, which can move the gradients at and beside Pt and Hg. In our tests it moved some heavy elements' by next to nothing, and Bi's in Bi₂Se₃ by over half.", "We haven't compared a gradient at Hg with measurement, so the known error doesn't cover it."], "caution": "Some of these results are doubtful; see the notes after them.", "structure": {"cell": {"a": 3.934, "c": 7.196}, "sites": [["Pt", "1a", 0, 0, 0], ["Pt", "4i", 0, 0.5, 0.3028], ["Hg", "1c", 0.5, 0.5, 0], ["P", "1b", 0, 0, 0.5]], "relaxed_in": "r²SCAN", "starting_structure": "a calculated one from the Materials Project"}, "values": {"sites": {"Pt1": {"Vzz_1e21_V_per_m2": null}, "Pt2": {"Vzz_1e21_V_per_m2": null}, "Hg": {"Vzz_1e21_V_per_m2": 5.56, "asymmetry": 0.0, "Vzz_axis": "along c", "isotope": "201Hg", "quadrupole_coupling_size_MHz": 52.1, "highest_NQR_line_MHz": 26.0}, "P": {"Vzz_1e21_V_per_m2": 0.97, "asymmetry": 0.0}}}, "ground_state": {"method": "r²SCAN", "program": "dft", "energy_above_hull_meV_per_atom": 0, "magnetic_order": "none"}, "notes_on_the_results": {"notes": ["In 10²¹ V/m², Vzz comes out as −3.98 (asymmetry 0.00) at Pt1 and +1.26 (asymmetry 0.63) at Pt2. That isn't given as a value, since it's what is left of large parts that cancel, on which our codes have disagreed.", "At P, a coarser mesh of k-points may change the gradient by up to a quarter, or by 0.04 × 10²¹ V/m² where it is small."]}, "run_times": {"this_property": ["r²SCAN single point with electric field gradients (7 atoms, 3,584 k-points): 50 s on 4 vCPUs (Intel Xeon).", "r²SCAN single point with electric field gradients on a coarser k-mesh as a check (7 atoms, 1,536 k-points): 38 s on 4 vCPUs (Intel Xeon).", "Together these used 5.9 vCPU-minutes."]}}